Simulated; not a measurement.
{"formula": "NaPuMoO4(SO4)", "space_group": "I-4", "property": "orbital make-up of the electronic states", "method": {"name": "r²SCAN+U (U = 1 eV on Pu and 2.7 eV on Mo), with Löwdin's projections of the states", "program": "dft", "known_error": "We haven't tested it with a U on an f shell, and without a U another choice of orbitals often changes a share by 10 to 60% of itself, and typically moves a centre by 0.1 eV, or by 0.3 for an early metal's d and 0.7 for a metal's p."}, "notes": ["The DFT code projects the states on free atoms' orbitals, made orthogonal by Löwdin's method, and our own script averages over energy, so counts and shares are approximate.", "A shell's centre is the mean energy of the middle 80% of its filled states, over all its element's atoms, and its marks are the means around their 10% and 90% points. Its count includes its share of the bonds, so a formally empty shell has one too.", "What a shell has below the lowest energy that is counted, as in the 2s bands of N, O and F, is left out, so its count can be short.", "Energies are from the valence-band top, and states are counted down to −12 eV. A shell may have gaps between its marks, so its centre is a mean and needn't be a level. Weight in a distant band can pull a mark far out, and the centre too.", "The U lowers the filled states of the shell that it acts on and raises the empty ones, so these figures depend on its size.", "In reality the 5f states of Pu are much changed by spin–orbit coupling and by correlation, which are left out, so their figures are only a rough guide.", "The shares of the highest filled and the lowest empty state are means over any states that are degenerate with them. Those within 0.3 eV can differ, since a flatter band nearby can outweigh that state.", "The rest of the states lies in shells that aren't named, such as most elements' outer s, or in no orbital, as between the atoms. Most metals' empty p shells aren't projected on, so their neighbours' counts and shares take in part of that weight.", "The d shell of Pu is wide enough to take in part of the neighbours' states, so its weight in the filled states can be too high.", "The remaining notes are on the crystal's structure and ground state.", "With spin–orbit coupling a gap in r²SCAN+U is usually too narrow, so it needn't be nearer the real one than the gap without.", "r²SCAN+U can choose the wrong magnetic order, or give one to a crystal that really has none."], "caution": "The crystal's structure or ground state is in some doubt; see the notes after the results.", "values": {"filled_shells": {"Pu 6d": {"electrons_per_atom": 1.1, "centre_eV": -5.71, "lower_mark_eV": -9.0, "upper_mark_eV": -3.3}, "Pu 5f": {"electrons_per_atom": 5.1, "centre_eV": -0.86, "lower_mark_eV": -2.8, "upper_mark_eV": 0.0}, "Mo 4d": {"electrons_per_atom": 3.4, "centre_eV": -6.0, "lower_mark_eV": -6.6, "upper_mark_eV": -4.7}, "S 3p": {"electrons_per_atom": 1.2, "centre_eV": -8.44, "lower_mark_eV": -8.6, "upper_mark_eV": -6.6}, "O 2p": {"electrons_per_atom": 4.8, "centre_eV": -4.58, "lower_mark_eV": -7.7, "upper_mark_eV": -2.6}}, "shares_within_0.3_eV_of_the_valence_band_top_percent": {"Pu 5f": 93, "O 2p": 4, "the rest": 1}, "shares_within_0.3_eV_of_the_conduction_band_bottom_percent": {"Pu 5f": 72, "Mo 4d": 16, "O 2p": 7, "Pu 6d": 2, "the rest": 2}, "shares_of_the_highest_filled_state_percent": {"Pu 5f": 94, "O 2p": 4, "the rest": 1}, "shares_of_the_lowest_empty_state_percent": {"Pu 5f": 65, "Mo 4d": 23, "O 2p": 7, "Pu 6d": 2, "the rest": 3}, "other_spins_edge_below_the_valence_band_top_eV": 2.35, "other_spins_edge_above_the_conduction_band_bottom_eV": 0.56, "top_and_bottom_have_opposite_spins": false}, "structure": {"cell": {"a": 5.125, "c": 11.687}, "sites": [["Na", "2a", 0, 0, 0], ["Pu", "2c", 0, 0.5, 0.25], ["Mo", "2b", 0, 0, 0.5], ["S", "2d", 0, 0.5, 0.75], ["O", "8g", 0.1264, 0.2598, 0.4167], ["O", "8g", 0.1296, 0.7023, 0.8213]], "relaxed_in": "r²SCAN+U (U = 1 eV on Pu and 2.7 eV on Mo)", "starting_structure": "a calculated one from the Open Quantum Materials Database"}, "ground_state": {"method": "r²SCAN+U", "program": "dft", "energy_above_hull_meV_per_atom": 0, "magnetic_order": "ferromagnetic", "kind_of_order_is_decided_in_this_method": false}, "notes_on_the_results": {"notes": ["The remaining notes are on the crystal's structure and ground state.", "The ground state's moments on plutonium are the spins alone, without the orbital moments that spin–orbit coupling brings. The real moments on plutonium, and their order, may be quite different, or they may vanish.", "The magnetic order is undecided, since the lowest states are too close to rank with confidence.", "The gap depends on the order: in r²SCAN+U and on the same k-points, another state, with opposed spins and no net moment, has a gap that is 0.15 eV wider.", "An order of the f orbitals strains the crystal by up to 0.4% and shifts atoms by up to 0.02 Å, which is averaged out in the structure that is given.", "The electrons with a U may settle in several states, and this is the lowest that a search found in this cell."]}, "run_times": {"this_property": ["r²SCAN+U single point with density of states (12 atoms, 6×6×6 k-mesh, 12×12×12 k-mesh for the density of states, spin-polarised): 60 s on 16 vCPUs (AMD EPYC)."]}}